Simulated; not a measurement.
{"formula": "BaTi5O11", "space_group": "P2_1/c", "property": "the electronic and static permittivities, Born charges and optical vibrations at Γ", "method": {"name": "the dielectric response, starting from the crystal as relaxed in revPBE", "program": "our DFT code", "run_in": "revPBE", "as_run": ["Our DFT code calculated the response to a field and the vibrations at Γ by perturbation theory in revPBE, for the relaxed crystal."], "by_quantity": ["birefringence: revPBE, of the electrons alone, at long wavelengths; in size", "refractive index: revPBE, of the electrons alone, at long wavelengths"], "in_general": "Perturbation theory gives the electronic permittivity and, except in most magnets, the Born charges. Where it can't take the ground state's functional, another stands in. Harmonic vibrations give the ions' part. Against measurements, r²SCAN's electronic permittivity was typically 5% off (HSE06's 2%), at worst 31% high or 66% low, and the top frequency 3%. Across 120 crystals, r²SCAN's static permittivity was typically 4% off below 20, and 21% above. Our DFT code gives the electrons' response and force constants. A repeat uses VASP. Our own scripts take slopes where runs give only forces or Berry phases, impose symmetry and sum rules, find the modes, and apply Gonze and Lee's formulas."}, "notes": ["Our DFT code calculated the response to a field and the vibrations at Γ by perturbation theory in revPBE, for the relaxed crystal."], "structure": {"cell": {"a": 7.677, "b": 14.344, "c": 10.109, "beta": 130.3}, "sites": [["Ba", "4e", 0.0433, 0.0819, 0.2456], ["Ti", "4e", 0.0179, 0.6568, 0.6539], ["Ti", "4e", 0.2343, 0.1792, 0.686], ["Ti", "4e", 0.304, 0.6586, 0.0559], ["Ti", "4e", 0.4762, 0.5132, 0.7254], ["Ti", "4e", 0.4967, 0.1765, 0.0706], ["O", "4e", 0.0236, 0.605, 0.8439], ["O", "4e", 0.0047, 0.7485, 0.0076], ["O", "4e", 0.214, 0.5718, 0.6744], ["O", "4e", 0.2371, 0.2383, 0.8684], ["O", "4e", 0.2432, 0.0865, 0.0198], ["O", "4e", 0.2721, 0.7412, 0.8805], ["O", "4e", 0.2832, 0.0835, 0.5883], ["O", "4e", 0.304, 0.591, 0.2315], ["O", "4e", 0.4782, 0.2403, 0.2401], ["O", "4e", 0.5047, 0.0972, 0.9151], ["O", "4e", 0.5089, 0.5738, 0.1098]], "relaxed_in": "revPBE", "starting_structure": "a measured one from the Crystallography Open Database"}, "values": {"electronic_permittivity": 5.75, "static_permittivity": 82.9, "refractive_index": 2.397, "birefringence": 0.06, "lowest_optical_vibration_at_Γ_in_cm⁻¹": 38, "highest_vibration_at_Γ_without_the_longitudinal_shift_in_cm⁻¹": 805, "highest_vibration_at_Γ_with_the_longitudinal_shift_in_cm⁻¹": 821}, "notes_on_the_results": {"notes": ["Electronic permittivity ε∞, with the ions held: 5.71 along b, and from 5.62 to 5.91 in the plane of a and c, with a mean of 5.75. Well below the gap and above the vibrations, the mean gives a refractive index of 2.397, and the birefringence is 0.060.", "Born charges in e, as means over directions, with their range over an element's sites: Ba +3.02, Ti +5.09 to +6.09, O −3.03 to −2.49.", "Static permittivity, with the ions free and the cell held: 102 along b, and from 70.1 to 76.4 in the plane of a and c, with a mean of 82.9. Of the 77.2 that the ions add to the mean, 13.4 comes from the vibration at 46 cm⁻¹ (kinetic energy 75% Ti and 22% Ba), 8.59 from that at 141 cm⁻¹ (62% Ti and 37% O) and 6.56 from that at 74 cm⁻¹ (39% Ti, 37% Ba and 23% O). The polar vibrations' mean frequency, weighted by what each adds and taken over inverse squares, is 83 cm⁻¹.", "Optical vibrations at Γ, without the longitudinal shift, run from 38 to 805 cm⁻¹, and number 201. The lowest one's kinetic energy is 63% Ti, 24% Ba and 12% O, and the highest one's 80% O and 20% Ti. With the field that a long polar wave brings, the highest frequency in any direction is 821 cm⁻¹."]}, "run_times": {"this_calculation": ["Our DFT code, revPBE DFPT Γ-point phonons, permittivity and Born charges with their ground state (68 atoms, 18 k-points, further k-points of its own for the field's response): 16 min on 16 vCPUs (Intel Xeon).", "Our DFT code, revPBE DFPT Γ-point phonons with their ground state (68 atoms, 72 k-points): 47 min on 16 vCPUs (AMD EPYC).", "Together these used 17 vCPU-hours."]}}